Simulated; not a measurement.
{"formula": "LaScNi4", "space_group": "F-43m", "property": "plasma frequency and Fermi velocity", "method": {"name": "r²SCAN", "program": "The DFT code and BoltzTraP2 26.3.1", "known_error": "In our tests on 28 metals, its plasma frequencies missed the measured ones by 13% in the median and were mostly too high, most of all in the magnets Fe and FeSn, at 1.7 and 2.6 times the measured."}, "notes": ["BoltzTraP2 interpolated the bands from 195 irreducible k-points. The sums over the Fermi surface are at 300 K, without spin–orbit coupling. The plasma frequency is Drude's, unscreened. All electrons are taken to have one mean free path λ, which isn't calculated. Correlations that make electrons heavier are left out."], "values": {"plasma_frequency_eV": 2.63, "rms_fermi_velocity_1e5_m_per_s": 3.31, "resistivity_times_mean_free_path_1e-16_ohm_m2": 25.3}, "structure": {"cell": {"a": 7.092}, "sites": [["La", "4a", 0, 0, 0], ["Sc", "4c", 0.25, 0.25, 0.25], ["Ni", "16e", 0.6235, 0.6235, 0.6235]], "relaxed_in": "r²SCAN", "starting_structure": "a calculated one from the Alexandria database"}, "ground_state": {"method": "r²SCAN", "program": "dft", "energy_above_hull_meV_per_atom": 62, "magnetic_order": "none"}, "notes_on_the_results": {"notes": ["On their own k-mesh, these sums have 0.36 states per eV and atom at the Fermi level."]}, "run_times": {"this_property": ["r²SCAN single point with band energies, 5 runs (6 atoms, 8×8×8 k-mesh): from 10 s (bands at 35 k-points) to 31 s (bands at 320 k-points) on 4 vCPUs (AMD EPYC), summing to 99 s.", "BoltzTraP2, band interpolation and Boltzmann transport, 3 runs (6 atoms, 7 bands): from 4 s (195 irreducible k-points) to 5 s (84 irreducible k-points) on 4 vCPUs (AMD EPYC), summing to 14 s.", "Together these used 7.5 vCPU-minutes."]}}